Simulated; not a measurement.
{"formula": "Hf2Pt2AlBi", "space_group": "I-42d", "property": "piezoelectric response", "method": {"name": "r²SCAN, from the Berry phases and stresses of strained cells, the Born charges and the vibrations at Γ, at 0 K", "program": "dft", "known_error": "In our tests of r²SCAN on three crystals like wurtzite, d₃₃ was 2 to 20% from the measured one, and a soft crystal's coefficients, or those whose electrons' and atoms' parts largely cancel, can be much further off."}, "notes": ["The coefficients are the independent ones of one domain, in Voigt's notation, with x along a and y in the plane of a and b. e is for a held strain, and d for a free crystal. Both change sign in the inverted crystal.", "The values leave out spin–orbit coupling.", "The remaining notes are on the crystal's structure and ground state.", "In an intermetallic compound, boride, carbide or silicide of a transition metal, the gap in r²SCAN can be too wide as well as too narrow.", "With spin–orbit coupling a gap in r²SCAN is usually too narrow, so it needn't be nearer the real one than the gap without."], "caution": "Some of these results are doubtful; see the notes after them.", "structure": {"cell": {"a": 6.335, "c": 12.632}, "sites": [["Hf", "8c", 0, 0, 0.245], ["Pt", "8d", 0.2301, 0.25, 0.125], ["Al", "4a", 0, 0, 0], ["Bi", "4b", 0, 0, 0.5]], "relaxed_in": "r²SCAN", "starting_structure": "a calculated one from the Open Quantum Materials Database"}, "values": {"largest_longitudinal_e_C_per_m2": 0.04, "largest_longitudinal_d_pC_per_N": 0.3, "largest_shear_d_pC_per_N": 1.0, "size_of_hydrostatic_d_pC_per_N": 0.0, "largest_longitudinal_g_mV_m_per_N": 1.6, "largest_thickness_coupling_k2_percent": 0.0, "largest_shear_thickness_coupling_k2_percent": 0.0, "largest_clamped_film_e31f_C_per_m2": 0.08, "largest_harvesting_figure_GPa": 0.03, "e_C_per_m2": {"e14": -0.07, "e36": 0.04}, "d_pC_per_N": {"d14": -1.0, "d36": 0.5}, "elastic_constants_GPa": {"C11": 214, "C12": 107, "C13": 103, "C33": 214, "C44": 72.5, "C66": 71.4}}, "ground_state": {"method": "r²SCAN", "program": "dft", "energy_above_hull_meV_per_atom": 0, "magnetic_order": "none"}, "notes_on_the_results": {"notes": ["The longitudinal e is largest in size along (x, y, z) = (0.58, 0.58, 0.58), at −0.04 C/m². Of that, +0.14 comes from the electrons with the atoms held, and −0.18 from the atoms' shifts, to which the vibration at 164 cm⁻¹ (71% Hf and 20% Pt, by kinetic energy) gives −0.29.", "A plate's most nearly longitudinal thickness vibration has a coupling k² of under 0.1%, however the plate is cut. A shear thickness vibration's k² is under 0.1% in any cut.", "In a film that its substrate holds in the plane, the transverse coefficient e₃₁,f, which is the charge on its faces for a stretch in the plane, is up to 0.08 C/m² in size, with the film's normal along (x, y, z) = (0.52, 0.52, 0.68). With that normal, e₃₁,f is +0.08 C/m² for a stretch along (x, y, z) = (−0.48, −0.48, 0.73), against −0.01 for one across that. Of the +0.08, −0.10 comes from the electrons with the atoms held, and +0.18 from the atoms' shifts, to which the vibration at 164 cm⁻¹ (71% Hf and 20% Pt, by kinetic energy) gives +0.38. The harvesting figure e₃₁,f²/ε is under 0.1 GPa.", "In size, the largest longitudinal d is 0.3 pC/N, along (x, y, z) = (0.58, 0.58, 0.58). The largest voltage coefficient g of a plate with electrodes on its faces, which is d over the free crystal's permittivity, both along its normal, is 1.6 mV m/N, along (x, y, z) = (0.58, 0.58, 0.57). The largest shear coefficient of any cut is 1.0 pC/N in size, with the field along a, and the shear in the plane normal to the field. The crystal isn't polar, so an equal pressure on all sides gives no polarisation.", "No total e here reaches 0.1 C/m², and two programs' values can differ by 0.02 C/m², so e and the figures that follow from it are rough."]}, "run_times": {"this_property": ["r²SCAN DFPT Γ-point phonons, permittivity and Born charges with their ground state (12 atoms, 5×5×5 k-mesh, further k-points of its own for the field's response): 3.2 min on 16 vCPUs (Intel Xeon).", "r²SCAN single point with Berry-phase polarisation, 2 runs (12 atoms, 7×7×7 k-mesh): 26 to 43 s each on 4 vCPUs (AMD EPYC).", "r²SCAN single point with Berry-phase polarisation, 3 runs (12 atoms, 7×7×7 k-mesh): 38 to 63 s each on 16 vCPUs (Intel Xeon), summing to 2.4 min.", "Together these used 95 vCPU-minutes."]}}